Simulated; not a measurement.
{"formula": "Ti2SnO6", "space_group": "P-31m", "property": "point defect", "of": {"defect": "interstitial O"}, "method": {"name": "HSE06 supercell at one k-point, with the atoms held where r²SCAN left them after a search in PBEsol, and corrected for its size", "program": "VASP 6.6.1, with our DFT code for the band gap and the permittivities, and pydefect 0.10.1 for the correction", "known_error": "This sort of defect wasn't checked systematically, but donors' levels deeper than 0.1 eV were 0.3 eV from measured ones on average, and anion vacancies' 0.5 eV."}, "notes": ["Charges from +4 to −2 were calculated, in a supercell of 72 atoms whose images lie 10.0 Å apart. There, at one mean-value k-point, away from Γ, VASP relaxed 25 defect structures with PBEsol, and then, with r²SCAN, the best at each charge that the defect held. A relaxation stops, often at its first step in the second functional, once it is predicted to gain under 4 meV more in the first or 8 meV in the second, and that gain is counted. One that runs out of steps may have up to 50 meV left. The size correction (after Kumagai and Oba) uses a static permittivity of 18 to 58 by axis.", "VASP then ran HSE06 on seven of the defect's structures and on the perfect cell, with the atoms held. Those are the states that were stable in r²SCAN or might become so, and the hybrid hasn't tested any other charge. The valence-band top is the perfect cell's highest level, moved by r²SCAN's step from its k-point to the true top, and the gap of 3.5 eV is HSE06's by our DFT code. These values leave out spin–orbit coupling, which hardly changes the ground state's gap.", "Each charge's spin was chosen at a k-point that splits degenerate levels, and in PBEsol unless another came close there, so a higher one may be the true one. Only its likeliest places were calculated, so a lower one may have been missed. Only the nearest neighbours are listed, so longer bonds may be left out.", "The remaining notes are on the crystal's structure and ground state.", "The gap in r²SCAN is typically 20 to 30% too narrow, by our tests."], "caution": "Some of these results are doubtful; see the notes after them.", "structure": {"cell": {"a": 5.012, "c": 4.449}, "sites": [["Ti", "2c", "1/3", "2/3", 0], ["Sn", "1b", 0, 0, 0.5], ["O", "6k", 0.3435, 0, 0.2356]], "relaxed_in": "r²SCAN", "starting_structure": "a calculated one from the Alexandria database"}, "values": {"host_band_gap_eV": 3.47, "stable_charges": null, "transition_levels": [{"charges": "+4/+3", "above_valence_band_eV": null, "below_conduction_band_eV": null}, {"charges": "+3/+2", "above_valence_band_eV": 0.36, "below_conduction_band_eV": 3.11}, {"charges": "+2/0", "above_valence_band_eV": 1.45, "below_conduction_band_eV": 2.03}, {"charges": "0/-2", "above_valence_band_eV": 2.8, "below_conduction_band_eV": 0.68}]}, "ground_state": {"method": "r²SCAN", "program": "our DFT code", "energy_above_hull_meV_per_atom": 45, "magnetic_order": "none"}, "notes_on_the_results": {"notes": ["The study in r²SCAN has these doubts. At a charge of +4, but for the move of the valence-band top to HSE06's, holes are bound hardly more deeply than in the perfect crystal, if at all, and may lie on the host. So that charge isn't counted. Whether a charge more positive than +2 is stable isn't known, since that turns on an energy that this method can't give. The hybrid ran only on its structures, so a level beside a charge of +4 isn't settled here either.", "As the Fermi level rises through the gap, the defect's charge seems to go from +4 to +3, then +2, then 0, then −2. (+4/+3) isn't settled, and came out 0.12 eV above the valence-band top and 3.36 eV below the conduction-band bottom. (+3/+2) lies 0.36 eV above the valence-band top and 3.11 eV below the conduction-band bottom. (+2/0) lies 1.45 eV above the valence-band top and 2.03 eV below the conduction-band bottom. It takes more than one electron at once (negative U), and there the charge +1 lies 0.16 eV higher. (0/−2) lies 2.80 eV above the valence-band top and 0.68 eV below the conduction-band bottom. It takes more than one electron at once (negative U), and there the charge −1 lies 0.75 eV higher.", "Counting from the valence-band top, the study from r²SCAN's energies, in the same gap, has (+4/+2) at 0.51 eV; (+2/0) at 1.31 eV; (0/−2) at 2.69 eV. Not all of that study's levels are settled.", "At a charge of −2, it has 2 Ti at 1.81 Å. At a charge of 0, it has 1 O at 1.44 Å, and one O atom has moved 0.8 Å away from it. At a charge of +2, it has 2 O at 1.46 Å. At a charge of +3, with one unpaired electron and 69% of the atoms' spin on two O, it has 2 O at 1.43 Å. At a charge of +4, it has 2 O at 1.39 Å.", "At a charge of +3, HSE06 leaves a force of 1.8 eV/Å, net of any in the perfect cell, on an atom, so that state might gain up to some tenths of an eV by relaxing.", "That near the valence-band top, and at so high a charge, (+4/+3) may not lie in the gap at all, given the error of the correction for the cell's size.", "In the study in r²SCAN, the last hole at a charge of +3 is bound hardly more deeply, if at all, than one that traps itself in the perfect crystal, which gains 0.49 eV with its self-interaction avoided. So it may belong or pass to the host, and that charge may not be stable. In such a compound of Ti, HSE06's gap may be too wide as well as too narrow, and the levels' depths err with it."]}, "run_times": {"this_property": ["Our DFT code, r²SCAN single point (9 atoms, 5×5×5 k-mesh): 5 s on 4 vCPUs (Intel Xeon 6975P-C).", "Our DFT code, HSE06 single point with band energies (9 atoms, 5×5×5 k-mesh, bands at 5 k-points): 22 s on 16 vCPUs (AMD EPYC).", "Our DFT code, r²SCAN single point with band energies (9 atoms, 252 k-points, bands at 4 k-points): 5 s on 4 vCPUs (Intel Xeon 6975P-C).", "Our DFT code, r²SCAN DFPT Γ-point phonons, permittivity and Born charges with their ground state (9 atoms, 150 k-points, further k-points of its own for the field's response): 42 s on 4 vCPUs (Intel Xeon 6975P-C).", "pydefect, finite-size charge corrections, 30 runs: 2 to 5 s each on 4 vCPUs, summing to 83 s.", "Its runs, timed or not, include those on the perfect crystal, and the semilocal search for the defect's structures."]}}